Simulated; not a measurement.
{"material": "MoP", "structure_type": "space group P-6m2", "space_group": "P-6m2 (187)", "method": "Plane-wave PAW DFT, on a perfect, fully ordered crystal. r²SCAN, PBEsol and RPBE each relaxed it at 0 K within its space group, and searched its primitive cell for a lower electronic or magnetic state. Each keeps its own lattice. The main method is r²SCAN, whose lattice and moments any further method takes, with no such search. Spin–orbit coupling is left out unless it's named. Each film or square line is a flawless single crystal at 295 K, with the bulk's bands, and with walls that are assumed to scatter every electron diffusely. Grain boundaries, liners, surface states and confinement are left out, so the narrowest widths only show that model's limit. It's solved in the relaxation-time approximation, in which each state takes the transport time of the nearest patch of the Fermi surface in the bulk's full Boltzmann solution for scattering by phonons. A mean is over 192 evenly spread orientations, as for long grains in series.", "lab_check": "This model passed its lab check on elemental metals' films. With diffuse faces the main method differed from 16 measured rises in resistivity of thin single-crystal films, of 6 elemental metals and nearly all from one laboratory, by 39% on average (12 too low), where our limit for passing is 50%, and gave about half of the one magnet's. It differed from 12 less certain values by a factor of 1.5 on average. An earlier study of this model missed a stricter limit on more films. Lines are unchecked. No compound has a firm check.", "conventional_cell_by_method": {"r²SCAN": {"a_A": 3.2352, "c_A": 3.1813}, "PBEsol": {"a_A": 3.2068, "c_A": 3.1735}, "RPBE": {"a_A": 3.257, "c_A": 3.2063}}, "primitive_cell_in_r²SCAN": {"vectors_A": [[3.2352, 0.0, 0.0], [-1.6176, 2.8018, 0.0], [0.0, 0.0, 3.1813]], "fractional_sites": [["Mo", 0.0, 0.0, 0.0], ["P", 0.3333, 0.6667, 0.5]]}, "largest_difference_from_a_fuller_solution_on_the_Cartesian_axes_at_5_to_20_nm_percent": {"r²SCAN": 2.1, "PBEsol": 1.7, "RPBE": 1.9, "r²SCAN with spin–orbit coupling": 1.9}, "widths_nm": [2, 3, 4, 5, 7, 10, 15, 20, 30, 50], "mean_resistivity_uohm_cm": {"r²SCAN": {"bulk": 11.2, "film": [36.2, 28.8, 24.7, 22.2, 19.2, 16.8, 14.9, 13.9, 12.9, 12.2], "line": [68.3, 49.5, 39.9, 34.2, 27.5, 22.5, 18.5, 16.6, 14.7, 13.2]}, "PBEsol": {"bulk": 10.2, "film": [34.1, 27.0, 23.2, 20.8, 17.9, 15.6, 13.8, 12.8, 11.9, 11.2], "line": [65.0, 46.9, 37.8, 32.3, 25.9, 21.1, 17.3, 15.4, 13.6, 12.1]}, "RPBE": {"bulk": 11.7, "film": [36.8, 29.3, 25.2, 22.7, 19.7, 17.3, 15.4, 14.4, 13.4, 12.7], "line": [68.5, 49.8, 40.3, 34.6, 27.9, 22.9, 19.0, 17.0, 15.1, 13.7]}, "r²SCAN with spin–orbit coupling": {"bulk": 11.3, "film": [36.3, 28.8, 24.8, 22.3, 19.3, 16.9, 15.0, 14.0, 13.0, 12.3], "line": [68.3, 49.5, 40.0, 34.2, 27.6, 22.5, 18.6, 16.7, 14.7, 13.3]}}, "least_and_most_of_the_orientations_tried_in_r²SCAN_uohm_cm": {"film": {"5 nm": [15.0, 25.0], "10 nm": [12.0, 18.8], "20 nm": [10.3, 15.5]}, "line": {"5 nm": [21.9, 38.0], "10 nm": [15.2, 24.9], "20 nm": [11.9, 18.3]}}, "by_top_face_in_r²SCAN_uohm_cm": {"(0001), with the current along [11-20]": {"film": {"5 nm": 24.1, "10 nm": 18.3, "20 nm": 15.2}, "line": {"5 nm": 35.8, "10 nm": 24.1, "20 nm": 18.0}}, "(0001), with the current at right angles to [11-20]": {"film": {"5 nm": 24.1, "10 nm": 18.3, "20 nm": 15.2}, "line": {"5 nm": 38.0, "10 nm": 24.9, "20 nm": 18.3}}, "(10-10), with the current along [0001]": {"film": {"5 nm": 15.0, "10 nm": 12.0, "20 nm": 10.3}, "line": {"5 nm": 21.9, "10 nm": 15.2, "20 nm": 11.9}}, "(10-10), with the current at right angles to [0001]": {"film": {"5 nm": 23.0, "10 nm": 18.0, "20 nm": 15.2}, "line": {"5 nm": 35.8, "10 nm": 24.0, "20 nm": 18.0}}, "(11-20), with the current along [0001]": {"film": {"5 nm": 15.4, "10 nm": 12.1, "20 nm": 10.4}, "line": {"5 nm": 21.9, "10 nm": 15.2, "20 nm": 11.9}}, "(11-20), with the current at right angles to [0001]": {"film": {"5 nm": 24.9, "10 nm": 18.8, "20 nm": 15.5}, "line": {"5 nm": 38.0, "10 nm": 24.9, "20 nm": 18.3}}, "(10-11), with the current along [-12-10]": {"film": {"5 nm": 24.2, "10 nm": 18.4, "20 nm": 15.3}, "line": {"5 nm": 35.8, "10 nm": 24.1, "20 nm": 18.1}}, "(10-11), with the current at right angles to [-12-10]": {"film": {"5 nm": 22.7, "10 nm": 16.6, "20 nm": 13.4}, "line": {"5 nm": 32.5, "10 nm": 21.2, "20 nm": 15.5}}}, "mean_resistivity_of_a_10_nm_line": {"range_across_methods_as_percent_of_their_mean": 8.2, "over_copper's_in_the_same_functional": {"r²SCAN": 2.77, "PBEsol": 2.63, "RPBE": 2.64, "r²SCAN with spin–orbit coupling": 2.77}}, "mean_resistivity_of_a_5_nm_line": {"range_across_methods_as_percent_of_their_mean": 6.7, "over_copper's_in_the_same_functional": {"r²SCAN": 2.36, "PBEsol": 2.25, "RPBE": 2.24, "r²SCAN with spin–orbit coupling": 2.36}}, "run_times": ["r²SCAN relaxation of the crystal, with a search for lower electronic states, in the DFT code (2 atoms): 79 s on 16 vCPUs (Intel Xeon).", "PBEsol relaxation of the crystal, with a search for lower electronic states, in the DFT code (2 atoms): 14 s on 32 vCPUs (AMD EPYC).", "RPBE relaxation of the crystal, with a search for lower electronic states, in the DFT code (2 atoms): 25 s on 32 vCPUs (Intel Xeon).", "r²SCAN phonons and phonon-limited resistivity, in the DFT code (2 atoms): 50 s on one H100.", "PBEsol phonons and phonon-limited resistivity, in the DFT code (2 atoms): 34 s on one H100.", "RPBE phonons and phonon-limited resistivity, in the DFT code (2 atoms): 62 s on one H100.", "r²SCAN with spin–orbit coupling phonons and phonon-limited resistivity, in the DFT code (2 atoms): 72 s on one H100."]}